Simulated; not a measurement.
{"formula": "AgNbTeO6", "space_group": "P-31c", "property": "effective masses", "method": {"name": "r²SCAN without spin–orbit coupling or phonons, as the bare bands' conductivity masses, averaged over each edge's carriers at 300 K", "program": "The DFT code and BoltzTraP2 26.3.1"}, "notes": ["A carrier's mass is the harmonic mean over directions.", "The distance to the next band is the least at one k-point, among the states within 0.1 eV of the edge.", "Spin–orbit coupling on its heavy atoms can change the masses markedly.", "The remaining notes are on the crystal's structure and ground state.", "r²SCAN puts Cu's and Ag's filled d levels too high, so such a compound's gap is typically 0.8 to 1.5 eV too narrow, and can close."], "caution": "Some of these results are doubtful; see the notes after them.", "structure": {"cell": {"a": 5.298, "c": 10.131}, "sites": [["Ag", "2b", 0, 0, 0], ["Nb", "2c", "1/3", "2/3", 0.25], ["Te", "2d", "2/3", "1/3", 0.25], ["O", "12i", 0.0096, 0.3876, 0.6441]], "relaxed_in": "r²SCAN", "starting_structure": "a calculated one from the Alexandria database"}, "values": {"electron_mass_mₑ": 0.74, "electron_masses_by_direction_mₑ": {"in the ab plane": 0.52, "along c": 6.1}, "electron_density_of_states_mass_mₑ": 1.1, "effective_density_of_conduction_states_at_300_K_per_cm3": 2.8e+19, "conduction_bottom_at": "Γ", "distance_to_the_next_conduction_band_eV": 0.0, "hole_mass_mₑ": 2.0, "hole_masses_by_direction_mₑ": {"in the ab plane": 2.4, "along c": 1.6}, "hole_density_of_states_mass_mₑ": 4.2, "effective_density_of_valence_states_at_300_K_per_cm3": 2.2e+20, "valence_top_at": "M", "distance_to_the_next_valence_band_eV": 0.06}, "ground_state": {"method": "r²SCAN", "program": "dft", "energy_above_hull_meV_per_atom": 37, "magnetic_order": "none"}, "notes_on_the_results": {"notes": ["The gap of these bands, 0.88 eV, is well under HSE06's with spin–orbit coupling, 1.99, so their edges may be other states than the real ones, or have other shapes."], "on_the_method": {"known_error": "These bands' gap is far from HSE06's, which our tests don't cover, and a light band's mass can then be off by a factor of two or more."}}, "run_times": {"this_property": ["r²SCAN single point with band energies, 5 runs (18 atoms, 108 k-points): from 7 s (bands at 35 k-points) to 22 s (bands at 320 k-points) on 16 vCPUs (AMD EPYC), summing to 77 s.", "BoltzTraP2, band interpolation and Boltzmann transport (18 atoms, 6 bands, 475 irreducible k-points): 6 s on 4 vCPUs (AMD EPYC).", "Together these used 21 vCPU-minutes."]}}